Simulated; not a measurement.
{"formula": "MnAl5", "space_group": "P6_322", "property": "Bader charges", "method": {"name": "r²SCAN, with Bader's analysis of the density", "program": "our DFT code", "known_error": "In our tests on over 100 crystals, our DFT code's and VASP's mean charges of an element differed by 0.01 e in the median, and by about 0.3 e at most, in perchlorates, where our DFT code's match a calculation with all the electrons."}, "notes": ["Sites are numbered by element in the order of the structure's list, and are given only where an element's atoms differ by 0.05 e or more.", "A Bader charge is not an oxidation state: in a salt it's usually smaller, and in an alloy it also counts how the atoms share the space.", "Our own script averages the atoms' charges, and gives any maximum of the density on a bond between two like atoms of a non-metal or metalloid to those atoms.", "Electrons between the atoms, as in an electride, count as an atom's unless the density has a maximum there.", "The remaining notes are on the crystal's structure and ground state.", "r²SCAN can give a metal moments that are too large, or that the real one lacks, and can choose the wrong order."], "caution": "The crystal's structure or ground state is in some doubt; see the notes after the results.", "structure": {"cell": {"a": 4.81, "c": 8.942}, "sites": [["Mn", "2c", "1/3", "2/3", 0.25], ["Al", "2b", 0, 0, 0.25], ["Al", "2d", "1/3", "2/3", 0.75], ["Al", "6g", 0.6592, 0, 0]], "relaxed_in": "r²SCAN", "starting_structure": "a calculated one from the Open Quantum Materials Database"}, "values": {"mean_charges_e": {"Mn": -0.51, "Al": 0.1}, "charges_of_unlike_sites_e": {"Al1": 0.37, "Al2": 0.19, "Al3": -0.02}, "mean_basin_volumes_Å3": {"Mn": 16.4, "Al": 14.6}}, "ground_state": {"method": "r²SCAN", "program": "our DFT code", "energy_above_hull_meV_per_atom": 43, "magnetic_order": "antiferromagnetic"}, "notes_on_the_results": {"notes": ["The remaining notes are on the crystal's structure and ground state.", "In its magnetic order, a distortion strains the crystal by up to 0.8% and shifts atoms by up to 0.01 Å, which is averaged out in the structure that is given."]}, "run_times": {"this_property": ["Our DFT code, r²SCAN single point with Bader charges (24 atoms, 324 k-points, spin-polarised): 67 s on 16 vCPUs (AMD EPYC)."]}}